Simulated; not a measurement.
{"formula": "Fe2Ni", "space_group": "P-3m1", "property": "orbital make-up of the electronic states", "method": {"name": "r²SCAN, with Löwdin's projections of the states", "program": "our DFT code", "known_error": "In our tests on 61 crystals, our DFT code and VASP agreed within 0.05 eV on a centre and 1 point on a share nine times in ten, but another choice of orbitals often changes a share by 10 to 60% of itself, and typically moves a centre by 0.1 eV, or by 0.3 for an early metal's d and 0.7 for a metal's p."}, "notes": ["Our DFT code projects the states on free atoms' orbitals, made orthogonal by Löwdin's method, and our own script averages over energy, so counts and shares are approximate.", "A shell's centre is the mean energy of the middle 80% of its filled states, over all its element's atoms, and its marks are the means around their 10% and 90% points. Its count includes its share of the bonds, so a formally empty shell has one too.", "Energies are from the Fermi level, and states are counted down to −12 eV. A shell may have gaps between its marks, so its centre is a mean and needn't be a level. Weight in a distant band can pull a mark far out, and the centre too.", "Densities of states are of both spins, and are converged to about 5%, except beside narrow peaks and in dips. Those at the Fermi level are averaged over about 0.1 eV, so beside a steep edge they take in its tail.", "The rest of the states lies in shells that aren't named, such as most elements' outer s, or in no orbital, as between the atoms. Most metals' empty p shells aren't projected on, so their neighbours' counts and shares take in part of that weight.", "The remaining notes are on the crystal's structure and ground state.", "r²SCAN puts the magnetic metals Cr, Fe and Co too low in energy beside many of their compounds, so one that has been made can seem unstable, most of all where that element is among its competing phases.", "r²SCAN can give a metal moments that are too large, or that the real one lacks, and can choose the wrong order."], "structure": {"cell": {"a": 2.538, "c": 6.198}, "sites": [["Fe", "2d", "1/3", "2/3", 0.3278], ["Ni", "1a", 0, 0, 0]], "relaxed_in": "r²SCAN", "starting_structure": "a calculated one from the Materials Project"}, "values": {"filled_shells": {"Fe 3d": {"electrons_per_atom": 6.7, "centre_eV": -2.9, "lower_mark_eV": -5.0, "upper_mark_eV": -1.0}, "Ni 3d": {"electrons_per_atom": 8.8, "centre_eV": -2.37, "lower_mark_eV": -4.2, "upper_mark_eV": -1.0}}, "states_at_the_fermi_level_per_eV_per_atom": 0.96, "mean_states_per_eV_per_atom_in_ranges_from_the_fermi_level": {"−1.5 to 0 eV": 1.19, "−0.3 to 0 eV": 0.88, "0 to 0.3 eV": 0.84, "0 to 1.5 eV": 0.83}, "shares_at_the_fermi_level_percent": {"Fe 3d": 58, "Ni 3d": 29, "the rest": 13}, "states_at_the_fermi_level_per_eV_per_atom_of_its_element": {"Fe 3d": 0.84, "Ni 3d": 0.84}}, "ground_state": {"method": "r²SCAN", "program": "our DFT code", "energy_above_hull_meV_per_atom": 103, "magnetic_order": "ferromagnetic"}, "notes_on_the_results": {"notes": ["Within 1.5 eV of the Fermi level the density of states, per eV and atom and averaged over about 0.1 eV, is highest (2.90) at −1.40 eV. Within 1.5 eV of the Fermi level it is lowest (0.59) at the upper end of that range.", "The remaining notes are on the crystal's structure and ground state.", "Another structure of this formula, one from Alexandria in space group Cmcm, lies 65 meV per atom below the crystal."]}, "run_times": {"this_property": ["Our DFT code, r²SCAN single point with density of states (3 atoms, 1,536 k-points, 9,900-point k-mesh for the density of states, spin-polarised): 70 s on 4 vCPUs (Intel Xeon)."]}}